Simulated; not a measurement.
{"film": "amorphous SnO₂", "gas": "H₂", "method": "Plane-wave PAW DFT in VASP 6.6.1, at Γ, in fixed periodic cells with one neutral molecule or atom of the gas. The learned potential PET-MAD-S 1.6, with D3, proposed the sites and paths, and chose the optimiser's steps. Any structure here was then relaxed on r²SCAN+rVV10's own forces, with a cutoff of 400 eV and VASP's standard PAW datasets for most non-metals. Those settings also gave the vibrations, and leave multiple bonds such as N₂'s about 1% too long. Energies are single points at those structures, with more accurate datasets and a cutoff of 600 eV, in r²SCAN+rVV10, rev-vdW-DF2, PBE0-D3(BJ) and r²SCAN. The last lacks long-range dispersion, and any of them may prefer another site or path than the first's. Spin is assumed to be absent. Energies have no zero-point or thermal term, unless they say so.", "cells": "The film is modelled by 6 periodic cells, with no surface, which were chosen from 8 for a low energy and a wide gap. First the learned potential PET-MAD-S 1.6 quenched them from the melt at a median of about 60 K/ps, with springs to keep hot anions from pairing. r²SCAN, in an earlier build of our DFT code, then aged each by keeping whichever of over 100 local disturbances lowered it, and r²SCAN+rVV10 relaxed it to zero stress. This case tried 5 of them, with their atoms relaxed again in VASP.", "check_against_measurements": "This case has no verdict of its own. r²SCAN+rVV10's medians, with zero-point energy, were compared with measurements by marks that were set beforehand. For He, Ne, H₂, O₂, Ar and N₂ in plain, melt-quenched amorphous SiO₂ they're 0.07 eV from silica glass's heats of solution on average, and five bind too strongly. That passes the mark of 0.1 eV, but is 64% of their mean size, so it shows little more than that they're small. SiO₂ of ordinary density that was built by bond switching does the same.", "known_errors": "These are in r²SCAN+rVV10, with percentages of the values' mean size. A case's cells scatter by 0.12 eV (33%) on average, as a standard deviation, so a median of five is itself rough. In cells of 22 films, nearly all of light elements, eight k-points, relaxing at the final settings, or single points in a second code (our DFT code) each moved the value by at most 0.006 eV (under 2%) on average, as did eight copies of the cell with one molecule, in the learned potential. A harder search from another seed found a site more than 0.05 eV lower in 1 of 30 cells, by 0.38 eV (57% of that one).", "film_alone": {"atoms_in_a_cell": {"O": 70, "Sn": 35}, "density_g_per_cm3": 6.69, "median_gap_at_Γ_eV": {"r²SCAN+rVV10": 1.2, "rev-vdW-DF2": 0.68, "PBE0-D3(BJ)": 2.98, "r²SCAN": 1.22}}, "definitions": "A cell's energy of solution is that of moving one molecule or atom from the vacuum to the lowest site found in that cell, and is negative where it binds. The gas has to stay whole, with no new covalent bond, though it may bind to a metal's ion, and H₂O, NH₃, HF and H₂ to any cation. The potential relaxed it from dozens of starts in each cell, and r²SCAN+rVV10 from the lowest few of those. A real film also has rare sites that cells so small lack, which could hold the first of a gas more tightly. The gas's vibrations are harmonic, with the film held. One whose force constant is negative or under 0.05 eV/Å² is listed as soft, and is raised to that wherever it's used. The film's strain energy is that of its atoms as they stand, with the gas taken away, minus the relaxed film's. Two of the film's atoms count as bonded up to 0.33 Å beyond their covalent radii's sum, but not a metal to a metal, Si or Ge, nor two cations that only share an edge. A bond is listed as broken or made only if their distance also changes by more than 0.5 Å.", "cells_with_a_value": 5, "doubts": ["Some of these results are doubtful; see the notes after them."], "free_gas_in_r²SCAN+rVV10": {"bonds_Å": [0.742], "wavenumbers_per_cm": [4400]}, "median_energy_of_solution_eV": {"r²SCAN+rVV10": 0.21, "rev-vdW-DF2": 0.31, "PBE0-D3(BJ)": 0.09, "r²SCAN": 0.33}, "methods_with_dispersion_agree": {"on_the_sign": true, "spread_eV": 0.22, "as_a_percent_of_r²SCAN+rVV10's": 105}, "r²SCAN+rVV10's_median_with_the_gas's_zero-point_energy_eV": 0.37, "by_cell": {"cell 1": {"energy_above_the_free_gas_eV": {"r²SCAN+rVV10": 0.21, "rev-vdW-DF2": 0.47, "PBE0-D3(BJ)": 0.06, "r²SCAN": 0.33}, "r²SCAN+rVV10": {"zero-point_energy_above_the_free_gas's_eV": 0.16, "gas's_wavenumbers_per_cm": [300, 390, 540, 730, 900, 4050], "gas's_bonds_Å": [0.762], "nearest_contacts_Å": "H···O 2.14, H···O 2.26, H···O 2.31, H···O 2.32, H···Sn 2.43, H···Sn 2.53", "gas's_Bader_charge": 0.0, "from_its_centre_to_the_untouched_film's_nearest_atom_Å": 1.55, "film's_largest_move_Å": "O 0.90", "film's_strain_energy_eV": 0.13, "part_of_that_which_stays_once_the_film_is_relaxed_without_the_gas_eV": 0.04, "film's_bonds_changed": {"made": {"Sn–O": 1}}, "gas's_atoms_from_its_centre_Å": "H 0.07 -0.01 -0.37; H -0.07 0.01 0.37", "film's_atoms_within_4_Å_of_that_centre": "O -1.44 1.67 -0.86; Sn 1.93 -1.53 0.03; O -0.58 0.68 2.34; O 0.72 -1.75 1.66; Sn -2.43 -0.04 -0.75; O 1.33 -1.08 -1.92; O 1.01 2.57 0.80; O 2.88 0.18 -0.17; O -2.14 -2.00 -0.28; O 0.47 -3.03 -0.54; O -3.00 0.46 1.16; Sn -0.83 -3.14 1.00; Sn -0.24 3.37 -0.51; O 2.23 1.16 2.41; Sn -0.08 -1.14 3.41; O -1.72 -2.00 2.47; Sn 3.03 1.96 0.65; Sn 0.61 2.30 2.83; Sn 0.48 -2.84 -2.61"}}, "cell 2": {"energy_above_the_free_gas_eV": {"r²SCAN+rVV10": 0.46, "rev-vdW-DF2": 0.47, "PBE0-D3(BJ)": 0.47, "r²SCAN": 0.6}, "r²SCAN+rVV10": {"zero-point_energy_above_the_free_gas's_eV": 0.16, "gas's_wavenumbers_per_cm": [390, 500, 550, 670, 770, 4080], "gas's_bonds_Å": [0.756], "nearest_contacts_Å": "H···O 1.84, H···O 2.08, H···O 2.52, H···O 2.58, H···O 2.58, H···O 2.59", "gas's_Bader_charge": 0.0, "from_its_centre_to_the_untouched_film's_nearest_atom_Å": 1.91, "film's_largest_move_Å": "O 0.48", "film's_strain_energy_eV": 0.19, "film's_bonds_changed": "none", "gas's_atoms_from_its_centre_Å": "H 0.15 -0.19 -0.29; H -0.15 0.19 0.29", "film's_atoms_within_4_Å_of_that_centre": "O 1.35 -0.77 -1.56; O -1.71 1.51 0.66; O 1.23 -1.87 1.34; O -2.02 -1.59 0.43; O 1.81 0.77 1.86; O -1.81 0.08 -2.10; O -0.98 -0.09 2.65; Sn -0.68 -1.96 1.91; Sn -2.82 0.25 -0.31; O 0.41 2.12 -1.91; O 0.54 2.84 1.10; Sn 2.22 -2.20 -0.54; Sn -0.90 3.04 -0.28; Sn 0.31 1.60 2.82; Sn 2.18 0.89 -2.28; O 0.34 -3.37 -0.60; O 3.06 1.78 -0.71; Sn 2.77 -0.88 2.33; O 3.67 -1.02 0.51; Sn -1.12 1.74 -3.25"}}, "cell 3": {"energy_above_the_free_gas_eV": {"r²SCAN+rVV10": 0.08, "rev-vdW-DF2": 0.11, "PBE0-D3(BJ)": 0.09, "r²SCAN": 0.22}, "r²SCAN+rVV10": {"zero-point_energy_above_the_free_gas's_eV": 0.12, "gas's_wavenumbers_per_cm": [230, 320, 390, 570, 640, 4220], "gas's_bonds_Å": [0.751], "nearest_contacts_Å": "H···O 2.08, H···O 2.39, H···O 2.49, H···O 2.54, H···O 2.64, H···O 2.71", "gas's_Bader_charge": 0.0, "from_its_centre_to_the_untouched_film's_nearest_atom_Å": 2.42, "film's_largest_move_Å": "O 0.10", "film's_strain_energy_eV": 0.04, "film's_bonds_changed": "none", "gas's_atoms_from_its_centre_Å": "H -0.11 0.34 0.12; H 0.11 -0.34 -0.12", "film's_atoms_within_4_Å_of_that_centre": "O 1.22 -2.08 -0.33; O -1.87 0.06 -1.69; O 1.79 -0.53 1.71; O 1.35 2.22 0.16; O -0.92 0.73 2.60; O -1.33 -1.80 1.85; Sn -1.36 2.07 -1.61; O -1.29 2.78 0.24; Sn 2.83 1.09 0.88; O 0.55 2.16 -2.25; O 2.83 0.87 -1.27; Sn -1.46 -1.94 -2.27; Sn -2.61 -0.39 2.04; Sn 0.88 0.17 3.39; O 0.48 -2.23 -2.70; Sn 2.21 -2.54 1.30; O -1.51 -3.24 -0.66; O 2.05 1.79 2.67; O -3.79 -0.53 0.13; Sn 0.37 3.86 0.74"}}, "cell 4": {"energy_above_the_free_gas_eV": {"r²SCAN+rVV10": 0.24, "rev-vdW-DF2": 0.31, "PBE0-D3(BJ)": 0.22, "r²SCAN": 0.38}, "r²SCAN+rVV10": {"zero-point_energy_above_the_free_gas's_eV": 0.17, "gas's_wavenumbers_per_cm": [450, 540, 580, 640, 780, 4170], "gas's_bonds_Å": [0.754], "nearest_contacts_Å": "H···O 2.01, H···O 2.28, H···O 2.34, H···O 2.45, H···O 2.51, H···O 2.56", "gas's_Bader_charge": 0.0, "from_its_centre_to_the_untouched_film's_nearest_atom_Å": 2.32, "film's_largest_move_Å": "O 0.09", "film's_strain_energy_eV": 0.05, "film's_bonds_changed": "none", "gas's_atoms_from_its_centre_Å": "H -0.26 -0.23 0.15; H 0.26 0.23 -0.15", "film's_atoms_within_4_Å_of_that_centre": "O -1.81 -0.76 1.31; O 2.39 -0.07 0.76; O 0.97 -1.39 -1.85; O -1.99 0.94 -1.33; O -0.25 1.52 2.06; O 0.44 2.42 -0.79; Sn -0.81 -0.33 -2.47; O 0.19 -2.64 0.68; Sn 1.98 -1.92 0.04; O -2.08 -1.51 -1.51; Sn 1.73 0.95 2.45; Sn -3.33 -0.36 -0.22; O 0.39 1.07 -3.29; Sn -1.55 2.89 -1.17; Sn -2.16 0.62 2.77; Sn -1.14 -2.47 2.43; O 0.99 -0.61 3.51; Sn 1.81 2.33 -2.23; Sn 0.20 3.45 1.57; O 2.11 2.74 1.62; O -3.59 1.06 1.23"}}, "cell 5": {"energy_above_the_free_gas_eV": {"r²SCAN+rVV10": -0.15, "rev-vdW-DF2": -0.12, "PBE0-D3(BJ)": -0.18, "r²SCAN": -0.02}, "r²SCAN+rVV10": {"zero-point_energy_above_the_free_gas's_eV": 0.09, "gas's_wavenumbers_per_cm": [140, 220, 350, 410, 440, 4290], "gas's_bonds_Å": [0.75], "nearest_contacts_Å": "H···O 2.45, H···O 2.47, H···O 2.52, H···O 2.80, H···O 2.95, H···O 3.03", "gas's_Bader_charge": 0.01, "from_its_centre_to_the_untouched_film's_nearest_atom_Å": 2.7, "film's_largest_move_Å": "O 0.04", "film's_strain_energy_eV": 0.01, "film's_bonds_changed": "none", "gas's_atoms_from_its_centre_Å": "H -0.32 0.19 0.07; H 0.32 -0.19 -0.07", "film's_atoms_within_4_Å_of_that_centre": "O -1.74 0.37 2.08; O 1.66 -1.16 -1.87; O -0.56 2.57 0.86; O -1.64 -1.32 -2.10; O 2.47 -1.42 1.23; O -0.14 -3.03 -1.02; O 1.43 1.60 2.41; O 2.81 1.80 0.25; Sn 1.37 3.03 0.91; Sn -0.45 1.52 3.09; O 1.69 2.00 -2.37; O -1.94 -2.71 1.32; Sn 0.10 -2.18 -2.86; Sn -2.21 -2.77 -0.67; Sn -1.56 -1.47 2.94; Sn 2.83 -2.30 -0.61; O 0.25 -2.65 2.69"}}}, "notes_on_the_results": {"doubts": ["The gas broke up or bonded to the film in 112 of the learned potential's 1352 relaxations to a site. Those runs are left out. Many starts force it into tight places, so that share isn't a likelihood. Such a reaction could hold it more tightly, or carry it through in another form."]}, "run_times": ["r²SCAN+rVV10 relaxation and vibrations of the free gas, in VASP (2 atoms): 198 s on 16 vCPUs (AMD EPYC).", "single points in r²SCAN+rVV10, then rev-vdW-DF2, then r²SCAN, then PBE0-D3(BJ), in VASP, 16 runs (2 to 107 atoms): 162 to 11,822 s each on 16 vCPUs (AMD EPYC, Intel Xeon).", "r²SCAN+rVV10 relaxation of the film alone, in VASP, 12 runs (105 atoms): 371 to 1,741 s each on 16 vCPUs (AMD EPYC, Intel Xeon).", "the search for sites and paths with the learned potential PET-MAD-S 1.6, 5 runs (107 atoms): 3,847 to 10,522 s each on 16 vCPUs (AMD EPYC, Intel Xeon).", "r²SCAN+rVV10 relaxation of the gas at a site, in VASP, 17 runs (107 atoms): 323 to 905 s each on 16 vCPUs (AMD EPYC, Intel Xeon).", "r²SCAN+rVV10 search for the saddle at a top, in VASP, 21 runs (107 atoms): 775 to 2,859 s each on 16 vCPUs (AMD EPYC, Intel Xeon).", "r²SCAN+rVV10 relaxations from both sides of the highest top, in VASP, 5 runs (107 atoms): 2,640 to 4,283 s each on 16 vCPUs (AMD EPYC, Intel Xeon).", "single points in r²SCAN+rVV10, in VASP, 10 runs (105 atoms): 631 to 1,793 s each on 16 vCPUs (AMD EPYC, Intel Xeon).", "r²SCAN+rVV10 vibrations of the gas in the held film, in VASP, 10 runs (107 atoms): 1,085 to 2,283 s each on 16 vCPUs (AMD EPYC, Intel Xeon)."]}